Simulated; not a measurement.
{"formula": "Ba6CuAg3", "space_group": "P2_1/m", "property": "orbital make-up of the electronic states", "method": {"name": "r²SCAN, with Löwdin's projections of the states", "program": "our DFT code", "known_error": "In our tests on 61 crystals, our DFT code and VASP agreed within 0.05 eV on a centre and 1 point on a share nine times in ten, but another choice of orbitals often changes a share by 10 to 60% of itself, and typically moves a centre by 0.1 eV, or by 0.3 for an early metal's d and 0.7 for a metal's p."}, "notes": ["Our DFT code projects the states on free atoms' orbitals, made orthogonal by Löwdin's method, and our own script averages over energy, so counts and shares are approximate.", "A shell's centre is the mean energy of the middle 80% of its filled states, over all its element's atoms, and its marks are the means around their 10% and 90% points. Its count includes its share of the bonds, so a formally empty shell has one too.", "Energies are from the Fermi level, and states are counted down to −12 eV, or −17 for Ba 5p. A shell may have gaps between its marks, so its centre is a mean and needn't be a level. Weight in a distant band can pull a mark far out, and the centre too.", "Densities of states are of both spins, and are converged to about 5%, except beside narrow peaks and in dips. Those at the Fermi level are averaged over about 0.1 eV, so beside a steep edge they take in its tail.", "The rest of the states lies in shells that aren't named, such as most elements' outer s, or in no orbital, as between the atoms. Most metals' empty p shells aren't projected on, so their neighbours' counts and shares take in part of that weight.", "The empty d shell of Ba is projected on for the shares, and not for the counts.", "The d shell of Ba is wide enough to take in part of the neighbours' states, so its weight at the Fermi level can be too high.", "These states are calculated without spin–orbit coupling, which would split Ba 5p.", "The remaining notes are on the crystal's structure and ground state.", "r²SCAN can give a metal moments that are too large, or that the real one lacks, and can choose the wrong order."], "caution": "The crystal's structure or ground state is in some doubt; see the notes after the results.", "values": {"filled_shells": {"Ba 5p": {"electrons_per_atom": 6.0, "centre_eV": -14.56, "lower_mark_eV": -14.8, "upper_mark_eV": -14.2}, "Cu 3d": {"electrons_per_atom": 9.9, "centre_eV": -2.7, "lower_mark_eV": -2.8, "upper_mark_eV": -2.6}, "Ag 4d": {"electrons_per_atom": 9.9, "centre_eV": -4.99, "lower_mark_eV": -5.4, "upper_mark_eV": -4.7}}, "states_at_the_fermi_level_per_eV_per_atom": 0.67, "mean_states_per_eV_per_atom_in_ranges_from_the_fermi_level": {"−1.5 to 0 eV": 0.53, "−0.3 to 0 eV": 0.77, "0 to 0.3 eV": 0.82, "0 to 1.5 eV": 1.3}, "shares_at_the_fermi_level_percent": {"Ba 5d": 73, "Ag 4d": 1, "Cu 3d": 1, "the rest": 26}, "states_at_the_fermi_level_per_eV_per_atom_of_its_element": {"Ba 5d": 0.81, "Cu 3d": 0.04, "Ag 4d": 0.02}}, "structure": {"cell": {"a": 12.781, "b": 4.658, "c": 15.551, "beta": 113.12}, "sites": [["Ba", "2e", 0.0189, 0.25, 0.391], ["Ba", "2e", 0.0581, 0.25, 0.9011], ["Ba", "2e", 0.4023, 0.25, 0.5921], ["Ba", "2e", 0.6544, 0.25, 0.9012], ["Ba", "2e", 0.665, 0.25, 0.1979], ["Ba", "2e", 0.7379, 0.25, 0.6759], ["Cu", "2e", 0.4097, 0.25, 0.2626], ["Ag", "2e", 0.1755, 0.25, 0.1522], ["Ag", "2e", 0.4317, 0.25, 0.9764], ["Ag", "2e", 0.804, 0.25, 0.4654]], "relaxed_in": "r²SCAN", "starting_structure": "a calculated one from the Alexandria database"}, "ground_state": {"method": "r²SCAN", "program": "our DFT code", "energy_above_hull_meV_per_atom": 56, "magnetic_order": "ferromagnetic", "kind_of_order_is_decided_in_this_method": false}, "notes_on_the_results": {"notes": ["Within 1.5 eV of the Fermi level the density of states, per eV and atom and averaged over about 0.1 eV, is highest (1.61) at +0.90 eV. Within 1.5 eV of the Fermi level it is lowest (0.14) at −1.40 eV.", "The remaining notes are on the crystal's structure and ground state.", "The magnetic order is undecided, since a rougher run with opposed spins, which are slight within the atomic spheres, ended near or below parallel spins and wasn't followed up."]}, "run_times": {"this_property": ["Our DFT code, r²SCAN single point with density of states, with its SCF unconverged, 2 runs (20 atoms, 72 k-points, 420-point k-mesh for the density of states, spin-polarised): 9.7 to 13 min each on 16 vCPUs (Intel Xeon).", "Our DFT code, r²SCAN single point with density of states, 2 runs (20 atoms, 72 k-points, 420-point k-mesh for the density of states, spin-polarised): 21 to 27 min each on 32 vCPUs (Intel Xeon).", "Together these used 31 vCPU-hours.", "Of these, the runs added for the analysis of the shells (methods run: r²SCAN) used 18 vCPU-hours.", "Of these, the runs added for the analysis of the Fermi level (methods run: r²SCAN) used 14 vCPU-hours.", "A calculation may also rest on runs that weren't added for it."]}}